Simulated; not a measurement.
{"formula": "C15H17NO3", "space_group": "P2_1", "property": "refractive index and optical absorption", "method": {"name": "r²SCAN+rVV10 by independent particles, moved to HSE06's gap, without excitons, local fields, phonons or spin–orbit coupling", "program": "dft", "known_error": "In our tests on three crystals of molecules or rare-gas atoms the refractive index was 6 to 9% too high, partly because their relaxed cells are denser than the measured ones."}, "notes": ["Local fields, which are strong in a molecule or a molecular ion, would lower the index most along its bonds, and can halve the birefringence, though they hardly changed a carbonate's.", "The onsets rest on HSE06's gap, which is too narrow in such crystals, and leave out excitons, which lower a real edge and so take back much of that error, or reverse it. In our two tests, that gap lay 0.3 and 0.4 eV above the measured edge of absorption.", "The remaining notes are on the crystal's structure and ground state.", "In a crystal of molecules, the gap in r²SCAN+rVV10 was typically 35 to 45% narrower than by G₀W₀ in our tests."], "structure": {"cell": {"a": 9.989, "b": 5.912, "c": 11.244, "beta": 104.5}, "sites": [["C", "2a", 0.0195, 0, 0.2522], ["C", "2a", 0.0395, 0.2115, 0.3078], ["C", "2a", 0.0592, 0.8005, 0.6374], ["C", "2a", 0.0995, 0.377, 0.7489], ["C", "2a", 0.179, 0.6788, 0.639], ["C", "2a", 0.1892, 0.8138, 0.0058], ["C", "2a", 0.1984, 0.4661, 0.6945], ["C", "2a", 0.2885, 0.4434, 0.0859], ["C", "2a", 0.2947, 0.6942, 0.1085], ["C", "2a", 0.2854, 0.7735, 0.5784], ["C", "2a", 0.2941, 0.6401, 0.4637], ["C", "2a", 0.3775, 0.3364, 0.0145], ["C", "2a", 0.4021, 0.2797, 0.1498], ["C", "2a", 0.4685, 0.8572, 0.7667], ["C", "2a", 0.4859, 0.1607, 0.4142], ["H", "2a", 0.0444, 0.966, 0.5941], ["H", "2a", 0.0963, 0.9333, 0.2084], ["H", "2a", 0.0858, 0.7434, -0.0034], ["H", "2a", 0.1325, 0.3051, 0.3074], ["H", "2a", 0.1164, 0.2121, 0.7924], ["H", "2a", 0.1836, 0.9947, 0.0235], ["H", "2a", 0.1858, 0.3712, 0.0746], ["H", "2a", 0.215, 0.7927, 0.9176], ["H", "2a", 0.2529, 0.4695, 0.4644], ["H", "2a", 0.245, 0.7285, 0.3794], ["H", "2a", 0.2742, 0.7312, 0.1978], ["H", "2a", 0.2659, 0.9526, 0.557], ["H", "2a", 0.2914, 0.3689, 0.6971], ["H", "2a", 0.3393, 0.2023, 0.9497], ["H", "2a", 0.3649, 0.1192, 0.1741], ["H", "2a", 0.3993, 0.7552, 0.1135], ["H", "2a", 0.4552, 0.4453, 0.9921], ["O", "2a", 0.3626, 0.1299, 0.3821], ["O", "2a", 0.3916, 0.0007, 0.7907], ["O", "2a", 0.4398, 0.6188, 0.4703], ["N", "2a", 0.4269, 0.7437, 0.6538]], "relaxed_in": "r²SCAN+rVV10", "starting_structure": "a measured one from the Crystallography Open Database"}, "values": {"refractive_index_at_long_wavelengths": 1.67, "electronic_permittivity": 2.8, "refractive_index_at_589_nm": 1.7, "refractive_index_at_589_nm_by_polarisation": {"nearly perpendicular to the ab plane": 1.65, "along b": 1.68, "at 9° from a": 1.77}, "birefringence_at_long_wavelengths": 0.115, "birefringence_at_589_nm": 0.127, "abbe_number": 34, "onset_of_direct_absorption_at_1_per_μm_eV": 5.31, "onset_above_band_gap_eV": 0.01, "onset_of_direct_absorption_at_10_per_μm_eV": 5.49, "direct_absorption_at_589_nm_per_μm": 0, "efficiency_of_an_ideal_solar_cell_0.5_μm_thick_by_direct_absorption_percent": 0.0}, "ground_state": {"method": "r²SCAN+rVV10", "program": "dft", "energy_above_hull_meV_per_atom": 178, "magnetic_order": "none"}, "notes_on_the_results": {"notes": ["Every transition is moved up by 0.85 eV, which makes the least direct gap 5.31 eV, as in HSE06. That is also its band gap.", "The transition across r²SCAN+rVV10's least direct gap, at Γ, is weak: its Kane energy 2|p|²/m is 0.36 eV, as a mean over polarisations. The first transition at that point whose mean Kane energy is 1 eV or more lies 0.63 eV higher.", "Some polarisation reaches 1 per μm at 5.31 eV, and at 5.42 eV all of them do, a spread of 0.11 eV. The first polarisation lies along b and the last at 52° from a, 90° apart.", "Up to 12 eV, the mean ε₂, smoothed by 0.1 eV, has peaks of 5.7 at 6.1 eV, 0.90 at 8.1 eV and 1.7 at 8.8 eV.", "The remaining notes are on the crystal's structure and ground state.", "Its volume ends 5% smaller than in the measured structure from which it began. The calculation leaves out thermal and zero-point expansion."]}, "run_times": {"this_property": ["HSE06 single point with band energies (72 atoms, 12 k-points, bands at 7 k-points): 99 s on 16 vCPUs (Intel Xeon).", "r²SCAN+rVV10 single point with independent-particle optics (72 atoms, 32 k-points, 16-point k-mesh for the optics, 263 bands, k·p interpolation between the k-points): 3.1 min on 16 vCPUs (Intel Xeon).", "r²SCAN+rVV10 single point with independent-particle optics (72 atoms, 32 k-points, 1 k-point for the optics, 105 empty bands): 57 s on 16 vCPUs (Intel Xeon).", "Together these used 91 vCPU-minutes."]}}